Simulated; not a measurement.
{"formula": "Sn4AsTe2S", "space_group": "P2/m", "property": "plasma frequency and Fermi velocity", "method": {"name": "r²SCAN+rVV10", "program": "The DFT code and BoltzTraP2 26.3.1", "known_error": "In our tests on 28 metals, its plasma frequencies missed the measured ones by 13% in the median and were mostly too high, most of all in the magnets Fe and FeSn, at 1.7 and 2.6 times the measured."}, "notes": ["BoltzTraP2 interpolated the bands from 1921 irreducible k-points. The sums over the Fermi surface are at 300 K, without spin–orbit coupling. The plasma frequency is Drude's, unscreened. All electrons are taken to have one mean free path λ, which isn't calculated. Correlations that make electrons heavier are left out."], "values": {"plasma_frequency_eV": 4.15, "rms_fermi_velocity_1e5_m_per_s": 7.33, "resistivity_times_mean_free_path_1e-16_ohm_m2": 22.7, "lowest_plasma_frequency_eV": 3.99, "highest_plasma_frequency_eV": 4.27, "resistivity_times_mean_free_path_along_best_axis_1e-16_ohm_m2": 21.2, "resistivity_times_mean_free_path_along_worst_axis_1e-16_ohm_m2": 24.1}, "structure": {"cell": {"a": 7.368, "b": 4.217, "c": 7.446, "beta": 109.12}, "sites": [["Sn", "2m", 0.2585, 0, 0.7763], ["Sn", "2n", 0.2383, 0.5, 0.223], ["As", "1a", 0, 0, 0], ["Te", "1f", 0, 0.5, 0.5], ["Te", "1g", 0.5, 0, 0.5], ["S", "1e", 0.5, 0.5, 0]], "relaxed_in": "r²SCAN+rVV10", "starting_structure": "a calculated one from the Alexandria database"}, "ground_state": {"method": "r²SCAN+rVV10", "program": "dft", "energy_above_hull_meV_per_atom": 59, "magnetic_order": "none"}, "notes_on_the_results": {"notes": ["The plasma frequency is 4.27 eV along b, 4.18 at 14° from [101] and 3.99 at 14° from [10−1], with a root mean square of 4.15. On their own k-mesh, these sums have 0.34 states per eV and atom at the Fermi level.", "The resistivity times λ is 21.2 × 10⁻¹⁶ Ω m² along b, 22.8 at 14° from [101] and 24.1 at 14° from [10−1], with a harmonic mean of 22.7."]}, "run_times": {"this_property": ["r²SCAN+rVV10 single point with band energies, 7 runs (8 atoms, 224 k-points): from 11 s (bands at 100 k-points) to 29 s (bands at 1,921 k-points) on 16 vCPUs (AMD EPYC), summing to 1.9 min.", "BoltzTraP2, band interpolation and Boltzmann transport, 4 runs (8 atoms, 3 bands): from 7 s (100 irreducible k-points) to 25 s (1,921 irreducible k-points) on 4 vCPUs (AMD EPYC), summing to 51 s.", "Together these used 34 vCPU-minutes."]}}